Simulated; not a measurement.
{"formula": "Ba2Mg17", "space_group": "R-3m", "property": "phonon spectrum", "method": {"name": "harmonic phonons by finite displacements in r²SCAN", "program": "The DFT code for the forces and phonopy 4.13 for the interpolation, with our own scripts for the force constants and sums", "known_error": "In our tests on crystals that r²SCAN makes metals without moments, the entropy at 298 K was typically 2% from the measured one and at worst 13% too low (13 crystals), the highest optical frequency at Γ, without any longitudinal shift, typically 4% and at worst 14% (14), and the zone's boundary wasn't tested."}, "notes": ["The force constants are from frozen waves at 4 distinct wavevectors, on a superlattice that is at least 16 Å across.", "The electrons are smeared by 0.15 eV, which weakens any anomaly that comes from the Fermi surface.", "The sums over the modes are given whether or not the crystal survives to each temperature, and leave out anharmonicity, thermal expansion and the electrons' part.", "The k-points can move a metal's low modes far: in our tests a denser mesh raised one by half in one metal, and made a large imaginary one real in another.", "An instability that the Fermi surface causes between the calculated wavevectors could be missed, as could a weak one to a uniform strain.", "The Debye temperature is that of a Debye spectrum with the same mean frequency, and can lie far from the usual one, which rests on the sound waves.", "The dispersion's lines are in the reciprocal axes of the conventional cell, and run from Γ up to the wave that doubles the primitive cell. A point with * is interpolated, which is least sure for the lowest branches, and can make a real mode imaginary.", "Wavevectors q are in the reciprocal axes of the conventional cell."], "values": {"has_imaginary_modes": false, "highest_frequency_cm-1": 299, "optical_frequencies_at_gamma_cm-1": [69, 69, 70, 91, 98, 98, 99, 99, 114, 120, 126, 126, 127, 127, 128, 135, 138, 142, 142, 147, 147, 155, 155, 160, 160, 164, 164, 167, 169, 169, 170, 173, 173, 181, 181, 182, 184, 201, 202, 202, 222, 224, 224, 225, 225, 228, 232, 232, 245, 245, 271, 271, 283, 284], "frequencies_at_zone_boundary_cm-1": {"q = (1/2, 0, 1/2)": [58, 59, 60, 60, 72, 76, 91, 93, 95, 100, 111, 112, 115, 117, 120, 121, 127, 129, 129, 136, 138, 139, 139, 149, 150, 157, 159, 160, 160, 163, 167, 168, 168, 171, 175, 176, 181, 182, 186, 189, 202, 202, 208, 210, 217, 220, 221, 224, 225, 229, 238, 242, 265, 272, 276, 277, 278], "q = (0, 1/2, 1)": [66, 66, 67, 69, 72, 76, 94, 94, 97, 102, 105, 106, 110, 118, 122, 125, 127, 129, 132, 136, 139, 142, 145, 146, 150, 151, 152, 156, 159, 160, 163, 168, 168, 173, 174, 180, 182, 189, 195, 196, 201, 203, 205, 210, 214, 218, 220, 222, 223, 224, 228, 253, 264, 264, 271, 281, 286], "q = (0, 0, 3/2)": [68, 69, 69, 70, 70, 70, 90, 90, 101, 101, 115, 120, 120, 120, 122, 122, 125, 125, 129, 135, 136, 136, 139, 147, 147, 155, 157, 157, 165, 166, 166, 167, 167, 168, 169, 177, 179, 190, 190, 198, 208, 209, 209, 212, 214, 214, 223, 223, 226, 238, 241, 241, 244, 244, 277, 277, 299]}, "dispersion_cm-1": {"(ζ, 0, 0)": {"ζ = 0": [0, 0, 0, 69, 69, 70, 91, 98, 98, 99, 99, 114, 120, 126, 126, 127, 127, 128, 135, 138, 142, 142, 147, 147, 155, 155, 160, 160, 164, 164, 167, 169, 169, 170, 173, 173, 181, 181, 182, 184, 201, 202, 202, 222, 224, 224, 225, 225, 228, 232, 232, 245, 245, 271, 271, 283, 284], "ζ = 3/4*": [63, 64, 66, 66, 71, 73, 94, 98, 100, 100, 103, 111, 114, 117, 121, 123, 126, 131, 133, 135, 138, 140, 142, 148, 149, 152, 159, 159, 161, 162, 164, 166, 169, 171, 174, 175, 182, 185, 194, 195, 195, 201, 208, 212, 217, 219, 220, 223, 225, 230, 235, 253, 258, 265, 267, 276, 292], "ζ = 3/2": [66, 66, 67, 69, 72, 76, 94, 94, 97, 102, 105, 106, 110, 118, 122, 125, 127, 129, 132, 136, 139, 142, 145, 146, 150, 151, 152, 156, 159, 160, 163, 168, 168, 173, 174, 180, 182, 189, 195, 196, 201, 203, 205, 210, 214, 218, 220, 222, 223, 224, 228, 253, 264, 264, 271, 281, 286]}, "(ζ, ζ, 0)": {"ζ = 0": [0, 0, 0, 69, 69, 70, 91, 98, 98, 99, 99, 114, 120, 126, 126, 127, 127, 128, 135, 138, 142, 142, 147, 147, 155, 155, 160, 160, 164, 164, 167, 169, 169, 170, 173, 173, 181, 181, 182, 184, 201, 202, 202, 222, 224, 224, 225, 225, 228, 232, 232, 245, 245, 271, 271, 283, 284], "ζ = 1/3*": [58, 60, 68, 71, 72, 74, 91, 92, 99, 101, 104, 107, 109, 121, 123, 125, 131, 132, 132, 134, 137, 139, 145, 146, 149, 152, 152, 158, 160, 162, 164, 165, 168, 170, 172, 177, 182, 187, 196, 197, 203, 205, 208, 210, 212, 218, 220, 222, 225, 225, 229, 253, 257, 269, 275, 279, 284], "ζ = 1/2": [66, 66, 67, 69, 72, 76, 94, 94, 97, 102, 105, 106, 110, 118, 122, 125, 127, 129, 132, 136, 139, 142, 145, 146, 150, 151, 152, 156, 159, 160, 163, 168, 168, 173, 174, 180, 182, 189, 195, 196, 201, 203, 205, 210, 214, 218, 220, 222, 223, 224, 228, 253, 264, 264, 271, 281, 286]}, "(0, 0, ζ)": {"ζ = 0": [0, 0, 0, 69, 69, 70, 91, 98, 98, 99, 99, 114, 120, 126, 126, 127, 127, 128, 135, 138, 142, 142, 147, 147, 155, 155, 160, 160, 164, 164, 167, 169, 169, 170, 173, 173, 181, 181, 182, 184, 201, 202, 202, 222, 224, 224, 225, 225, 228, 232, 232, 245, 245, 271, 271, 283, 284], "ζ = 3/4*": [49, 49, 66, 68, 68, 68, 96, 96, 100, 100, 108, 116, 118, 120, 120, 124, 124, 133, 133, 136, 138, 140, 141, 141, 153, 153, 161, 161, 165, 165, 165, 166, 170, 170, 171, 177, 178, 185, 187, 187, 195, 195, 205, 216, 216, 219, 224, 224, 224, 239, 239, 260, 260, 265, 265, 267, 292], "ζ = 3/2": [68, 69, 69, 70, 70, 70, 90, 90, 101, 101, 115, 120, 120, 120, 122, 122, 125, 125, 129, 135, 136, 136, 139, 147, 147, 155, 157, 157, 165, 166, 166, 167, 167, 168, 169, 177, 179, 190, 190, 198, 208, 209, 209, 212, 214, 214, 223, 223, 226, 238, 241, 241, 244, 244, 277, 277, 299]}}, "density_of_states": {"bin_width_cm-1": 20, "percent_of_modes": [0, 0, 2, 8, 6, 8, 14, 11, 15, 8, 9, 9, 3, 6, 2]}, "mean_frequency_cm-1": 163, "mean_frequency_by_element_cm-1": {"Ba": 75, "Mg": 173}, "debye_temperature_of_the_mean_frequency_K": 312, "widest_gap_cm-1": 14, "branch_groups": [{"branches": 6, "range_cm-1": [0, 76], "kinetic_energy_percent": {"Ba": 80, "Mg": 20}}, {"branches": 51, "range_cm-1": [90, 299], "kinetic_energy_percent": {"Mg": 98}}], "zero_point_energy_meV_per_atom": 30.2, "vibrational_free_energy_meV_per_atom": {"50 K": 30, "100 K": 26, "200 K": 7, "298 K": -22, "600 K": -157, "1000 K": -395}, "vibrational_entropy_J_per_K_mol_atoms": {"50 K": 3.0, "100 K": 11.0, "200 K": 24.5, "298 K": 33.6, "600 K": 50.6, "1000 K": 63.2}, "isochoric_heat_capacity_J_per_K_mol_atoms": {"50 K": 6.9, "100 K": 16.1, "200 K": 22.0, "298 K": 23.6, "600 K": 24.6, "1000 K": 24.8}, "isochoric_specific_heat_at_298_K_J_per_g_K": 0.651, "mean_on_site_force_constant_N_per_m": {"Ba": 50, "Mg": 47}, "rms_displacement_along_one_axis_at_298_K_Å": {"Ba": 0.108, "Mg": 0.124}, "rms_displacement_along_one_axis_at_0_K_Å": {"Ba": 0.042, "Mg": 0.067}, "rms_displacement_by_axis_at_298_K_Å": {"Ba": {"c": 0.112, "perpendicular to c": 0.106}, "Mg": {"c": 0.121, "perpendicular to c": 0.126}}}, "structure": {"cell": {"a": 10.623, "c": 15.527}, "sites": [["Ba", "6c", 0, 0, 0.3388], ["Mg", "6c", 0, 0, 0.0976], ["Mg", "9d", 0.5, 0, 0.5], ["Mg", "18f", 0.2916, 0, 0], ["Mg", "18h", 0.1661, 0.8339, 0.1798]], "relaxed_in": "r²SCAN", "starting_structure": "a calculated one from the Materials Project"}, "ground_state": {"method": "r²SCAN", "program": "dft", "energy_above_hull_meV_per_atom": 0, "magnetic_order": "none"}, "notes_on_the_results": {"notes": ["The zone's boundary is listed only where a wave doubles the cell. The softest mode there has 69% of its kinetic energy on Ba and 31% on Mg, and moves the atoms mostly along c. Ba moves furthest."]}, "run_times": {"this_property": ["r²SCAN single point, 57 runs: from 14 s (19 atoms, 6×6×6 k-mesh) to 2.4 min (38 atoms, 108 k-points) on 16 vCPUs (AMD EPYC), summing to 92 min.", "phonopy, phonon spectrum and thermal properties from given force constants (19 atoms): 3 s on 4 vCPUs (AMD EPYC).", "phonopy, phonon density of states from given force constants (19 atoms): 3 s on 4 vCPUs (AMD EPYC).", "phonopy, phonon dispersion from given force constants (19 atoms): 2 s on 4 vCPUs (AMD EPYC).", "Together these used 25 vCPU-hours."]}}